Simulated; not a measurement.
{"formula": "Mo6SbS8", "space_group": "R-3", "property": "dilute substitutional solute", "of": {"solute": "Cu"}, "method": {"name": "r²SCAN supercell, relaxed in a fixed cell and corrected for its strain", "program": "dft", "known_error": "In pure non-magnetic metals, plain r²SCAN missed 22 measured heats of solution by 0.13 eV on average and up to 0.5, 32 changes of volume by 0.6 Å³ and up to 3.8, with transition metals' the worst, and 18 bindings with a vacancy by 0.07 eV and up to 0.2, and all three heats at saturation were 0.3 to 0.7 eV too high; no compound was checked."}, "notes": ["One atom of Cu took the place of one of Sb or S or Mo in a supercell of 60 atoms that repeats every 11.2 Å, and the atoms were relaxed in the fixed cell. Each of four unlike sites was calculated.", "An element's sites are numbered in the order in which the structure lists them.", "The values leave out spin–orbit coupling."], "structure": {"cell": {"a": 9.249, "c": 11.221}, "sites": [["Mo", "18f", 0.0159, 0.1738, 0.4011], ["Sb", "3a", 0, 0, 0], ["S", "6c", 0, 0, 0.2374], ["S", "18f", 0.0053, 0.3804, 0.2528]], "relaxed_in": "r²SCAN", "starting_structure": "a calculated one from the Materials Project"}, "values": {"replaces": "Sb", "heat_of_solution_from_its_element_eV": -0.34, "chemical_potential_of_the_replaced_atom_for_that_heat_from_its_element_eV": -0.11, "heat_of_solution_at_saturation_eV": -0.34, "change_of_volume_Å3_per_solute_atom": -1.4}, "ground_state": {"method": "r²SCAN", "program": "dft", "energy_above_hull_meV_per_atom": 88, "magnetic_order": "none"}, "notes_on_the_results": {"notes": ["Its heat of solution on Sb is −0.34 eV, counted from fcc Cu (space group Fm-3m), so dissolving it gives off heat. By these energies the host lies above a mixture of other phases, and so can't grow in equilibrium. The conditions that those would set stand in for its growth, with a chemical potential, counted from the element at 0 K, of −0.11 eV for Sb. The heat would be 0.63 eV on S2, 1.35 eV on S1 and 1.76 eV on Mo. None of the compounds of Cu that were calculated would form first in that growth, so the heat at saturation is the same. With little or no cost even then, it may dissolve far beyond the dilute limit, or form a compound that isn't listed. The host lies 88 meV per atom above its competing phases of other formulas, and is taken as level with them for the chemical potentials, which is a convention: setting them by the host and some of those phases could move a heat by many times that much.", "With the Cu on Sb, relaxing moves the nearest atoms: 8 S by between 0.09 Å inwards and 0.10 Å outwards. The Cu ends 2.29 Å off the site, and as nearest neighbours has 4 S at 2.25 to 2.42 Å. By the cell's stress and the host's bulk modulus, each atom of Cu would shrink the crystal by 1.4 Å³, or 8% of a mean atom's volume. One Sb lies 6.5 Å away, about as far as the supercell reaches, yet its bond to one S, which is 4.5 Å from the defect, goes from 2.95 to 2.84 Å. So the distortion may be that of the defect and its copies together, and a lone one's may differ. The solute is set against the supercell relaxed without it, which lies 0.20 eV under the undistorted crystal. The Cu has next to no moment.", "On S2 the Cu would change the volume by +7.0 Å³, ends 2.19 Å off the site, and has 2 S at 2.21 to 2.30 Å and 1 Sb at 2.51 Å. On Mo it would change the volume by −1.7 Å³, and has 5 S at 2.38 to 2.75 Å and 4 Mo at 2.67 to 2.79 Å.", "With the Cu on S1, a check fails. The crystal itself has a lower form, into which the defect lets it relax. With the atom put back, the supercell of 60 atoms relaxes to 3 meV per atom under the crystal, or 0.20 eV in all. There Sb has moved furthest, by 0.44 Å, and to within 0.1 Å the space group is P1. In a metal, so small a gain may come from the sampling of k-points. That bears only on a much dearer site's figure.", "No site between the atoms was calculated. Each cell was relaxed again after the Cu had been pushed 0.3 Å off its place, so that no symmetry could hold it. That lowered the cell's energy by 0.76 eV for the lone Cu on Sb and 0.36 eV for the lone Cu on S1, and the results above are for those forms. A lower form may still have been missed. Zero-point motion and the entropy of vibrations are left out."]}, "run_times": {"this_property": ["Choice of a supercell: 2 s on 16 vCPUs (AMD EPYC).", "r²SCAN single point, 20 runs: from 10 s (15 atoms, 500 k-points) to 6.0 min (60 atoms, 5×5×5 k-mesh) on 16 vCPUs, summing to 57 min.", "r²SCAN relaxation in a fixed cell, 14 runs (60 atoms, 3×3×3 k-mesh): from 38 s (6 steps) to 12 min (27 steps) on 16 vCPUs, summing to 48 min.", "Together these used 28 vCPU-hours.", "Its runs, timed or not, include those on the perfect crystal, but not any shared ones behind its elements' energies and its competing phases."]}}